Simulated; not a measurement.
{"formula": "Sc5Rh2Pt", "space_group": "I4/mcm", "property": "plasma frequency and Fermi velocity", "method": {"name": "r²SCAN", "program": "The DFT code and BoltzTraP2 26.3.1", "known_error": "In our tests on 28 metals, its plasma frequencies missed the measured ones by 13% in the median and were mostly too high, most of all in the magnets Fe and FeSn, at 1.7 and 2.6 times the measured."}, "notes": ["BoltzTraP2 interpolated the bands from 1221 irreducible k-points. The sums over the Fermi surface are at 300 K, without spin–orbit coupling. The plasma frequency is Drude's, unscreened. All electrons are taken to have one mean free path λ, which isn't calculated. Correlations that make electrons heavier are left out."], "structure": {"cell": {"a": 6.92, "c": 12.98}, "sites": [["Sc", "4c", 0, 0, 0], ["Sc", "16l", 0.171, 0.671, 0.1447], ["Rh", "8h", 0.3644, 0.8644, 0], ["Pt", "4a", 0, 0, 0.25]], "relaxed_in": "r²SCAN", "starting_structure": "a calculated one from the Alexandria database"}, "values": {"plasma_frequency_eV": 2.28, "rms_fermi_velocity_1e5_m_per_s": 2.03, "resistivity_times_mean_free_path_1e-16_ohm_m2": 21.2, "lowest_plasma_frequency_eV": 1.78, "highest_plasma_frequency_eV": 2.49, "resistivity_times_mean_free_path_along_best_axis_1e-16_ohm_m2": 18.1, "resistivity_times_mean_free_path_along_worst_axis_1e-16_ohm_m2": 32.2}, "ground_state": {"method": "r²SCAN", "program": "dft", "energy_above_hull_meV_per_atom": 59, "magnetic_order": "none"}, "notes_on_the_results": {"notes": ["The plasma frequency is 2.49 eV in the ab plane and 1.78 along c, with a root mean square of 2.28. On their own k-mesh, these sums have 0.94 states per eV and atom at the Fermi level.", "The resistivity times λ is 18.1 × 10⁻¹⁶ Ω m² in the ab plane and 32.2 along c, with a harmonic mean of 21.2."]}, "run_times": {"this_property": ["r²SCAN single point with band energies, 10 runs (16 atoms, 147 k-points): from 7 s (bands at 30 k-points) to 58 s (bands at 320 k-points) on 16 vCPUs, summing to 6.3 min.", "BoltzTraP2, band interpolation and Boltzmann transport, 5 runs (16 atoms, 10 bands): from 4 s (30 irreducible k-points) to 12 s (1,221 irreducible k-points) on 4 vCPUs, summing to 31 s.", "Together these used 1.7 vCPU-hours."]}}